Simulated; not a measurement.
{"formula": "ScHf2Ru3", "space_group": "P4/mmm", "property": "optical response and colour of a metal", "method": {"name": "r²SCAN", "program": "dft", "known_error": "In our tests on 21 metals, its reflectance near 633 nm missed the measured one by 4 percentage points in the median, but by 19 to 28 in copper, TiN and AuAl₂, and in an earlier test by 38 in VN."}, "notes": ["The spectrum is that of independent particles, without local fields or spin–orbit coupling. The free electrons' damping isn't calculated, but taken as 0.1 eV. The transitions between bands are smeared by 0.1 eV, and their lifetimes, which would smooth peaks and dips, are left out.", "A reflectance is a flat surface's at normal incidence, and the colour is that of its mirror reflection in daylight. They and ε are means over polarisations. The film is free-standing and has that mean ε, and the sunlight is AM1.5G. The sphere is far smaller than the wavelength, and a value for a range is a mean over photon energy. The dip is the lowest clear local minimum from 390 to 750 nm, and its place is only rough.", "The lowest plasmon is taken as the first energy at which ε₁ rises through zero with an ε₂ under 2, or under 5 if that zero is sharp. The strongest peak of energy loss can lie far higher. Over 8 eV ε₁ often grazes zero, so the plasmon can be many eV wide, and another zero could have counted. Its energy hasn't been tested against measurement."], "values": {"unscreened_plasma_energy_of_free_electrons_eV": 5.42, "least_unscreened_plasma_energy_over_polarisations_eV": 5.3, "polarisation_of_plasmon_and_onset": "none, as they are those of the mean ε", "lowest_plasmon_eV": 12.37, "interband_onset_eV": null, "reflectance_percent": {"450 nm": 43, "550 nm": 48, "633 nm": 54, "650 nm": 54}, "permittivity_at_633_nm": {"ε1": 3.7, "ε2": 23}, "dip_in_reflectance": {"wavelength_nm": 460, "reflectance_percent": 43}, "interband_ε2": {"0.5 eV": 23, "0.75 eV": 12, "1 eV": 5.8, "1.25 eV": 8.3, "1.5 eV": 19, "2 eV": 22, "3 eV": 16, "5 eV": 15}, "colour_CIELAB": {"L*": 75, "a*": 3, "b*": 6, "C*": 6}, "sunlight_absorbed_by_an_opaque_piece_percent": 47, "daylight_through_a_10_nm_film_percent": 24, "width_of_hyperbolic_range_eV": 0.0, "absorption_of_a_small_sphere_in_water_um2_per_um3": {"400 to 700 nm": 11, "700 to 1350 nm": 6.2}, "mean_interband_ε2_from_800_to_2500_nm": 12}, "structure": {"cell": {"a": 3.219, "c": 9.657}, "sites": [["Sc", "1a", 0, 0, 0], ["Hf", "2g", 0, 0, 0.3304], ["Ru", "1d", 0.5, 0.5, 0.5], ["Ru", "2h", 0.5, 0.5, 0.1703]], "relaxed_in": "r²SCAN", "starting_structure": "a calculated one from the Alexandria database"}, "ground_state": {"method": "r²SCAN", "program": "dft", "energy_above_hull_meV_per_atom": 0, "magnetic_order": "none"}, "notes_on_the_results": {"notes": ["The free electrons' plasma energy is 5.42 eV (5.5 across c and 5.3 along c). The mean ε₁ first rises through zero at 1.10 eV, but with an ε₂ of 8.2 that is too damped to count as a plasmon. The lowest zero that is sharp, or has little loss, is the plasmon at 12.37 eV.", "Up to 8 eV, the mean ε₂ of the transitions between bands has local peaks of 27 at 1.8 eV and 22 at 4.0 eV. It is already over 1 at 0.3 eV, the lowest energy that is looked at, so no onset is given. A clear window, in which it stays under 1 just above the plasmon, is looked for only where the plasmon lies under 5 eV.", "Between 0.5 and 5 eV, a small sphere of it in water absorbs with its most prominent peak at 1.07 eV, where its cross-section for each volume is 14 μm² per μm³ and ε is −3.3 + 7.7i for the polarisation that absorbs most. By 5 eV that cross-section has risen further, to 36. The sphere's plasmon needs ε₁ near −3.5 and a small ε₂."]}, "run_times": {"this_property": ["r²SCAN single point with independent-particle optics (6 atoms, 588 k-points, 147-point k-mesh for the optics, 117 bands, k·p interpolation between the k-points): 59 s on 4 vCPUs (AMD EPYC)."]}}